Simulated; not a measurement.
{"formula": "Zr2AlSi3", "space_group": "Amm2", "property": "optical response and colour of a metal", "method": {"name": "r²SCAN", "program": "dft", "known_error": "In our tests on 21 metals, its reflectance near 633 nm missed the measured one by 4 percentage points in the median, but by 19 to 28 in copper, TiN and AuAl₂, and in an earlier test by 38 in VN."}, "notes": ["The spectrum is that of independent particles, without local fields or spin–orbit coupling. The free electrons' damping isn't calculated, but taken as 0.1 eV. The transitions between bands are smeared by 0.1 eV, and their lifetimes, which would smooth peaks and dips, are left out.", "A reflectance is a flat surface's at normal incidence, and the colour is that of its mirror reflection in daylight. They and ε are means over polarisations. The film is free-standing and has that mean ε, and the sunlight is AM1.5G. The sphere is far smaller than the wavelength, and a value for a range is a mean over photon energy. The dip is the lowest clear local minimum from 390 to 750 nm, and its place is only rough.", "The lowest plasmon is taken as the first energy at which ε₁ rises through zero with an ε₂ under 2, or under 5 if that zero is sharp. The strongest peak of energy loss can lie far higher. Over 8 eV ε₁ often grazes zero, so the plasmon can be many eV wide, and another zero could have counted. Its energy hasn't been tested against measurement."], "structure": {"cell": {"a": 3.709, "b": 3.774, "c": 14.649}, "sites": [["Zr", "2a", 0, 0, 0], ["Zr", "2b", 0.5, 0, 0.1987], ["Al", "2a", 0, 0, 0.3493], ["Si", "2a", 0, 0, 0.6549], ["Si", "2b", 0.5, 0, 0.5442], ["Si", "2b", 0.5, 0, 0.8501]], "relaxed_in": "r²SCAN", "starting_structure": "a guess, made by putting other elements into another crystal's structure, and relaxing or resizing it with learned potentials"}, "values": {"unscreened_plasma_energy_of_free_electrons_eV": 3.52, "least_unscreened_plasma_energy_over_polarisations_eV": 2.63, "polarisation_of_plasmon_and_onset": "along b", "lowest_plasmon_eV": 17.79, "interband_onset_eV": null, "reflectance_percent": {"450 nm": 49, "550 nm": 50, "633 nm": 48, "650 nm": 48}, "permittivity_at_633_nm": {"ε1": 9.6, "ε2": 20}, "dip_in_reflectance": {"wavelength_nm": 630, "reflectance_percent": 48}, "interband_ε2": {"0.5 eV": 34, "0.75 eV": 29, "1 eV": 26, "1.25 eV": 26, "1.5 eV": 22, "2 eV": 20, "3 eV": 22, "5 eV": 14}, "colour_CIELAB": {"L*": 76, "a*": -1, "b*": 0, "C*": 1}, "sunlight_absorbed_by_an_opaque_piece_percent": 47, "daylight_through_a_10_nm_film_percent": 21, "width_of_hyperbolic_range_eV": 0.0, "absorption_of_a_small_sphere_in_water_um2_per_um3": {"400 to 700 nm": 9.6, "700 to 1350 nm": 4.9}, "mean_interband_ε2_from_800_to_2500_nm": 27}, "ground_state": {"method": "r²SCAN", "program": "dft", "energy_above_hull_meV_per_atom": 19, "magnetic_order": "none"}, "notes_on_the_results": {"notes": ["The free electrons' plasma energy is 3.52 eV (3.1 along a, 4.5 along b and 2.6 along c). The plasmon is given for light polarised along b, where the crystal conducts best. That polarisation's ε₁ first rises through zero at 0.88 eV, but with an ε₂ of 18 that is too damped to count as a plasmon. The lowest zero that is sharp, or has little loss, is the plasmon at 17.79 eV.", "For light polarised along b, the ε₂ of the transitions between bands is already over 1 at 0.3 eV, the lowest energy that is looked at, so no onset is given. A clear window, in which it stays under 1 just above the plasmon, is looked for only where the plasmon lies under 5 eV.", "At 633 nm, by axis, ε is 6.8 + 18i along a, 11 + 15i along b and 11 + 26i along c. Depending on the polarisation, it reflects 47% along a, 44% along b and 54% along c, a contrast of 10 points.", "The absorption of a small sphere of it in water has no strong, clear peak between 0.5 and 5 eV, but rises to 38 μm² per μm³ by 5 eV. The sphere's plasmon needs ε₁ near −3.5 and a small ε₂.", "From 3.12 eV to 4.24 eV, ε₁ is negative for one polarisation and positive for another, and that is the widest of several such stretches. But to count as hyperbolic it has to be larger in size than ε₂ in both, and no such range is 0.05 eV wide. Within that stretch it comes nearest at 3.44 eV, where ε is 5.8 + 19i along a, 2.1 + 19i along b and −4.6 + 19i along c."]}, "run_times": {"this_property": ["r²SCAN single point with independent-particle optics (6 atoms, 540 k-points, 61 bands, k·p interpolation between the k-points): 51 s on 4 vCPUs (AMD EPYC)."]}}